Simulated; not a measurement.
{"formula": "Mg2PtAu", "space_group": "P4/mmm", "property": "optical response and colour of a metal", "method": {"name": "r²SCAN", "program": "dft", "known_error": "In our tests on 21 metals, its reflectance near 633 nm missed the measured one by 4 percentage points in the median, but by 19 to 28 in copper, TiN and AuAl₂, and in an earlier test by 38 in VN."}, "notes": ["The spectrum is that of independent particles, without local fields or spin–orbit coupling. The free electrons' damping isn't calculated, but taken as 0.1 eV. The transitions between bands are smeared by 0.1 eV, and their lifetimes, which would smooth peaks and dips, are left out.", "A reflectance is a flat surface's at normal incidence, and the colour is that of its mirror reflection in daylight. They and ε are means over polarisations. The film is free-standing and has that mean ε, and the sunlight is AM1.5G. The sphere is far smaller than the wavelength, and a value for a range is a mean over photon energy.", "r²SCAN puts the filled d bands of Au too high, so any transitions from them begin too low, in a true metal by some tenths of an eV.", "The lowest plasmon is taken as the first energy at which ε₁ rises through zero with an ε₂ under 2, or under 5 if that zero is sharp. The strongest peak of energy loss can lie far higher. Over 8 eV ε₁ often grazes zero, so the plasmon can be many eV wide, and another zero could have counted. Its energy hasn't been tested against measurement."], "caution": "The crystal's structure or ground state is in some doubt; see the notes after the results.", "values": {"unscreened_plasma_energy_of_free_electrons_eV": 7.32, "least_unscreened_plasma_energy_over_polarisations_eV": 5.34, "polarisation_of_plasmon_and_onset": "across c", "lowest_plasmon_eV": 14.23, "interband_onset_eV": null, "reflectance_percent": {"450 nm": 75, "550 nm": 76, "633 nm": 78, "650 nm": 78}, "permittivity_at_633_nm": {"ε1": -20, "ε2": 15}, "interband_ε2": {"0.5 eV": 53, "0.75 eV": 39, "1 eV": 37, "1.25 eV": 37, "1.5 eV": 30, "2 eV": 14, "3 eV": 5.9, "5 eV": 3.2}, "plasmonic_quality_−ε1/ε2_at_633_nm": 1.3, "colour_CIELAB": {"L*": 90, "a*": 0, "b*": 1, "C*": 1}, "sunlight_absorbed_by_an_opaque_piece_percent": 22, "daylight_through_a_10_nm_film_percent": 26, "width_of_hyperbolic_range_eV": 0.0, "absorption_of_a_small_sphere_in_water_um2_per_um3": {"400 to 700 nm": 14, "700 to 1350 nm": 2.7}, "mean_interband_ε2_from_800_to_2500_nm": 38}, "structure": {"cell": {"a": 4.64, "c": 3.055}, "sites": [["Mg", "2e", 0, 0.5, 0.5], ["Pt", "1a", 0, 0, 0], ["Au", "1c", 0.5, 0.5, 0]], "relaxed_in": "r²SCAN", "starting_structure": "a calculated one from the Alexandria database"}, "ground_state": {"method": "r²SCAN", "program": "dft", "energy_above_hull_meV_per_atom": 20, "magnetic_order": "none"}, "notes_on_the_results": {"notes": ["The free electrons' plasma energy is 7.32 eV (8.1 across c and 5.3 along c). The plasmon is given for light polarised across c, where the crystal conducts best. That polarisation's ε₁ first rises through zero at 6.00 eV, but with an ε₂ of 3.0 that is too damped to count as a plasmon. With such a loss a zero counts only if its width is under a fifth of its energy, and this one's width is 4.10 eV. The lowest zero that is sharp, or has little loss, is the plasmon at 14.23 eV.", "Up to 8 eV, the mean ε₂ of the transitions between bands has a local peak of 52 at 0.5 eV. For light polarised across c, the ε₂ of the transitions between bands is already over 1 at 0.3 eV, the lowest energy that is looked at, so no onset is given. A clear window, in which it stays under 1 just above the plasmon, is looked for only where the plasmon lies under 5 eV.", "At 633 nm, by axis, ε is −25 + 13i across c and −10 + 18i along c. Depending on the polarisation, it reflects 84% across c and 65% along c, a contrast of 19 points.", "Between 0.5 and 5 eV, a small sphere of it in water absorbs with its most prominent peak at 4.68 eV, where its cross-section for each volume is 125 μm² per μm³ and ε is −2.2 + 3.4i. The sphere's plasmon needs ε₁ near −3.5 and a small ε₂.", "From 6.46 eV to 6.89 eV, ε₁ is negative for one polarisation and positive for another, and that is the widest of several such stretches. But to count as hyperbolic it has to be larger in size than ε₂ in both, and no such range is 0.05 eV wide. Within that stretch it comes nearest at 6.72 eV, where ε is −0.24 + 3.1i across c and 0.35 + 3.2i along c.", "The remaining notes are on the crystal's structure and ground state.", "The crystal's relaxation began in space group Pmm2 with 4 atoms in the primitive cell, and ended within 0.03 Å of the higher symmetry of space group P4/mmm.", "Another structure of this formula, one from Alexandria in space group P4/mmm too but with its atoms arranged differently, lies 8 meV per atom below the crystal."]}, "run_times": {"this_property": ["r²SCAN single point with independent-particle optics (4 atoms, 882 k-points, 441-point k-mesh for the optics, 56 bands, k·p interpolation between the k-points): 43 s on 4 vCPUs (Intel Xeon)."]}}